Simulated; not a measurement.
{"property": "hyperfine couplings of a paramagnetic defect, as ESR and ENDOR would see them", "host": "monoclinic HfO₂", "formula": "HfO2", "defect": "Zr on a site of Hf next to an interstitial O", "symbol": "Zr_Hf–O_i", "charge": -1, "spin_S": "1/2", "method": "Every coupling is calculated by DFT, and not measured, in the plane-wave PAW program VASP 6.6.1 (a patched build), with the tensors as in Szász, Hornos, Marsman and Gali (Phys. Rev. B 88, 075202). Each is under its method's name: the screened hybrid HSE06; DD-PBE0, an unscreened hybrid with a share of 1/ε∞ = 0.22 of exact exchange (with ε∞ from r²SCAN in our DFT code); the meta-GGA r²SCAN; or the GGA PBEsol. With less exact exchange a trapped carrier tends to spread further. The cell has 144 sites, on r²SCAN's lattice from our DFT code, with the Γ point alone, a cutoff of 400 eV and the PAW files Hf_sv, O and Zr_sv_GW. The starting structure and the spin came from an earlier search over sites, shapes and spins, in r²SCAN and HSE06 in our DFT code. HSE06 relaxed it at that spin, aiming at forces under 0.05 eV/Å. Each method was then made self-consistent at that one structure and spin, from HSE06's orbitals. The contact term includes VASP's perturbative term for the core's polarisation at O, which VASP finds with a GGA's potential in every method. It leaves out the frozen core's polarisation at Hf and Zr. No quadrupole coupling is given for Hf, as the field gradient there depends too much on the PAW file or on spin–orbit coupling. The calculation is scalar-relativistic, with no spin–orbit coupling, and so has no g shift and no orbital term. It has no vibrations either. Nuclear spins, moments and abundances are from EasySpin's table, after Stone (IAEA INDC(NDS)-0658 and 0650).", "lab_check": "For nuclei other than transition-metal guests' own, the method passed its check against 73 measured couplings of 45 centres: HSE06's median error in a coupling's size was 7%, with 65 within 30%. DD-PBE0's was 7%, r²SCAN's 10% and PBEsol's 19%. HSE06's median error in 16 measured quadrupole couplings' sizes was 8%, and 58 of 71 centres had the point group of their source's model. Signs weren't checked, and many of the measured values were read from abstracts or from others' tables. Another 8 measured centres have no finished calculation.", "known_error": "In tests in HSE06 on a few centres, the largest coupling of the atom with the most spin changed by up to 7% in a cell twice as large (5 centres, in SiC, AlN, Si₃N₄ and HfO₂), by up to 3% with a higher cutoff and finer grids (9 centres), and by under 1% when relaxed further (10). In the first two of those tests, weaker couplings changed by up to 11% and 6%. All of those were at the Γ point. For five more centres in smaller cells of InGaZnO₄, In₂O₃ and ZnO, three of them at a mean-value point, the higher cutoff and finer grids changed none by over 4%. In narrower gaps the spin reaches further, and the errors are larger: for Se⁺ in Si, in PBEsol, 512 sites on a mesh changed the nearest Si's coupling by about 20%, and a weaker one by over a factor of two. Each PAW file was tested on a few small radicals or free ions, against all-electron X2C in PySCF in the same functional, with the coupling's operator by our own code. Each isotope below has VASP's error in a for the worst test with s-like spin, and for the worst with pure p or d spin, whose a comes from polarisation alone, where there was such a test. Those errors are percentages of the all-electron HSE06 value, and a positive one lies on the side away from zero. With p or d spin, much of r²SCAN's and PBEsol's difference from HSE06 in a is this error in the core's treatment, so b and the atoms' spins compare the functionals more fairly. The field gradients weren't tested in that way. Quadrupole couplings of B, Zn, Ga, Ge and In may be somewhat off. Searching 61 defects again, with three times the random moves, found a lower state at 7 of their 183 stable charges (4%).", "definitions": "Couplings are for H = S·A·I, with the state's whole spin S, and include the sign of the isotope's magnetic moment. The isotropic part a is the contact term. The axial part b is half of the dipolar principal value of largest size, so an axial tensor has a + 2b along its axis and a − b across it. At g = 2, 28.0 MHz splits a line by 1 mT. Vzz is the electric field gradient's principal value of largest size, and η is |Vxx − Vyy|/|Vzz|. In the methods other than HSE06, b and Vzz are from the principal values whose axes lie nearest to HSE06's. An atom's spin is the net spin, in electrons, of all the space that is nearer to it than to any other atom, so a vacancy's is shared among its neighbours. The parts by angular momentum are those within its PAW sphere, which misses much of a diffuse orbital and can take in some of a neighbour's. Places are in Å from the defect's middle. They and the axes are in the Cartesian frame of the primitive cell below. A small v is a vacancy.", "notes": ["In the search this charge was never the lowest, at any Fermi level in the gap, so it would be seen only out of equilibrium, as after light or irradiation.", "A small a of Zr is rough, and wasn't used in finding the point group. The couplings were calculated with VASP's fine grid doubled. "], "structure_in_HSE06": {"in_words": "One O lies between the sites, with 5 O at 2.03 to 2.62 Å, 2 Hf at 2.10 to 2.18 Å and 1 Zr at 2.35 Å. One Zr lies on a 7-fold site of Hf, with 8 O at 2.06 to 2.38 Å. Those two atoms are 2.35 Å apart.", "atoms_as_element_x_y_z_spin": ["O 0.92 -0.29 -0.66 0.59", "Zr -0.92 0.29 0.66 0.00", "O 1.20 -1.86 -1.92 0.38", "O 0.04 1.98 0.01 0.03", "O 0.40 -1.11 1.43 0.01", "Hf 2.17 -0.01 -2.33 -0.02", "O -0.29 1.06 2.56 0.00", "O -1.77 -1.14 -0.73 0.00", "Hf 1.72 -2.12 0.20 -0.01", "O -2.62 1.47 1.65 0.00", "O -2.24 -1.19 1.92 0.00", "O -2.21 1.42 -0.98 0.00", "O 0.53 1.17 -2.75 0.00", "O 3.41 -1.10 -0.72 0.00", "O 2.92 1.47 -0.95 0.00"]}, "spin_on_all_atoms_by_element": {"HSE06": {"Hf": -0.04, "O": 1.04, "Zr": 0.0}, "DD-PBE0": {"Hf": -0.03, "O": 1.04, "Zr": 0.0}, "r²SCAN": {"Hf": -0.03, "O": 1.04, "Zr": -0.01}, "PBEsol": {"Hf": -0.02, "O": 1.02, "Zr": 0.0}}, "isotopes": {"¹⁷O": {"I": "5/2", "γ/2π_MHz/T": -5.774, "Q_barn": -0.0256, "natural_abundance_percent": 0.038, "tests_on_radicals": {"with s-like spin": {"all_electron_a_in_HSE06_MHz": -275, "VASP's_error_percent": {"HSE06": 3, "r²SCAN": 15, "PBEsol": 6}}, "with pure p spin": {"all_electron_a_in_HSE06_MHz": -58.8, "VASP's_error_percent": {"HSE06": 5, "r²SCAN": 69, "PBEsol": 19}}, "VASP's_error_in_b_in_HSE06_percent": 2}}, "⁹¹Zr": {"I": "5/2", "γ/2π_MHz/T": -3.975, "Q_barn": -0.176, "natural_abundance_percent": 11.22, "tests_on_radicals": {"with pure d spin": {"all_electron_a_in_HSE06_MHz": 241, "VASP's_error_percent": {"HSE06": 16, "r²SCAN": 58}}, "with s-like spin": {"all_electron_a_in_HSE06_MHz": -255, "VASP's_error_percent": {"HSE06": -12, "r²SCAN": -9, "PBEsol": -10}}, "VASP's_error_in_b_in_HSE06_percent": 0}}, "¹⁷⁷Hf": {"I": "7/2", "γ/2π_MHz/T": 1.728, "Q_barn": 3.37, "natural_abundance_percent": 18.6, "tests_on_radicals": {"with pure d spin": "none", "with s-like spin": {"all_electron_a_in_HSE06_MHz": 511, "VASP's_error_percent": {"HSE06": 10, "r²SCAN": 10, "PBEsol": 12}}, "VASP's_error_in_b_in_HSE06_percent": -7}}}, "about_the_shells": "No symmetry was imposed on the runs. The approximate point group has those of the crystal's operations that keep the nearby atoms within 0.07 Å (0.2 Å in a flexible network, if its bonds match), and the main spins and their couplings within 15%, in HSE06 or on a mesh if one was run. Spins and tensors are averaged over it, since the supercell and its k-point often have less symmetry than the defect. Where they split like nuclei by more than that, the group found is too low. A shell is the nuclei of one element that lie about as far from the defect's middle and whose principal values match within about 5% of the largest, by symmetry or by chance. Its values are their mean, and its place, neighbours and axis are those of one of them. Only the defect's own atoms, those with the most spin and the most strongly coupled are given, and none that lies nearly as close to the defect's image in the next cell. The values are for one frozen structure, whose spin can be gathered on fewer atoms than ESR finds. A real centre that hops or tunnels between like distortions shows their average, and one on another of the host's sites may differ.", "approximate_point_group": "C1", "shells": [{"nucleus": "¹⁷O", "count": 1, "role": "the defect's own and the one with the most spin in HSE06", "place_Å": "0.92 -0.29 -0.66", "neighbours": "2 O at 2.03 to 2.31 Å, 2 Hf at 2.10 to 2.18 Å and 1 Zr at 2.35 Å", "spin_on_each_atom": {"HSE06": 0.595, "DD-PBE0": 0.588, "r²SCAN": 0.57, "PBEsol": 0.526}, "spin_in_its_sphere_in_HSE06": {"s": 0.011, "p": 0.512}, "isotropic_a_MHz": {"HSE06": -56.7, "DD-PBE0": -53.2, "r²SCAN": -87.2, "PBEsol": -36.0}, "core's_part_of_a_in_HSE06_MHz": 84.2, "axial_b_MHz": {"HSE06": -96.7, "DD-PBE0": -95.7, "r²SCAN": -93.0, "PBEsol": -83.5}, "principal_values_in_HSE06_MHz": [-250, 40.5, 39.5], "axis_of_b_in_HSE06": "0.15 0.76 0.63", "quadrupole_coupling_eQVzz/h_MHz": {"HSE06": -8.73, "DD-PBE0": -8.61, "r²SCAN": -8.15, "PBEsol": -7.11}, "η_in_HSE06": 0.25}, {"nucleus": "⁹¹Zr", "count": 1, "role": "the defect's own", "place_Å": "-0.92 0.29 0.66", "from_the_nearest_atom_with_the_most_spin_Å": 2.35, "neighbours": "8 O at 2.06 to 2.38 Å", "spin_on_each_atom": {"HSE06": -0.004, "DD-PBE0": -0.004, "r²SCAN": -0.005, "PBEsol": -0.003}, "spin_in_its_sphere_in_HSE06": {"s": -0.001, "d": -0.004}, "isotropic_a_MHz": {"HSE06": 4.16, "DD-PBE0": 4.01, "r²SCAN": 4.51, "PBEsol": 4.4}, "axial_b_MHz": {"HSE06": -0.43, "DD-PBE0": -0.43, "r²SCAN": -0.39, "PBEsol": -0.36}, "principal_values_in_HSE06_MHz": [4.76, 4.42, 3.29], "axis_of_b_in_HSE06": "0.93 -0.29 -0.23", "quadrupole_coupling_eQVzz/h_MHz": {"HSE06": -35.4, "DD-PBE0": -35.2, "r²SCAN": -34.3, "PBEsol": -33.4}, "η_in_HSE06": 0.75}, {"nucleus": "¹⁷O", "count": 1, "place_Å": "1.20 -1.86 -1.92", "from_the_nearest_atom_with_the_most_spin_Å": 2.03, "neighbours": "1 O at 2.03 Å and 3 Hf at 2.08 to 2.20 Å", "spin_on_each_atom": {"HSE06": 0.383, "DD-PBE0": 0.384, "r²SCAN": 0.381, "PBEsol": 0.379}, "spin_in_its_sphere_in_HSE06": {"s": 0.009, "p": 0.335}, "isotropic_a_MHz": {"HSE06": -53.5, "DD-PBE0": -50.7, "r²SCAN": -70.8, "PBEsol": -35.2}, "core's_part_of_a_in_HSE06_MHz": 56.3, "axial_b_MHz": {"HSE06": -65.0, "DD-PBE0": -64.9, "r²SCAN": -64.3, "PBEsol": -61.3}, "principal_values_in_HSE06_MHz": [-183, 11.7, 11.1], "axis_of_b_in_HSE06": "-0.30 0.77 0.57", "quadrupole_coupling_eQVzz/h_MHz": {"HSE06": -4.12, "DD-PBE0": -4.14, "r²SCAN": -4.06, "PBEsol": -3.94}, "η_in_HSE06": 0.36}, {"nucleus": "¹⁷⁷Hf", "count": 1, "place_Å": "2.17 -0.01 -2.33", "from_the_nearest_atom_with_the_most_spin_Å": 2.1, "neighbours": "8 O at 2.06 to 2.31 Å", "spin_on_each_atom": {"HSE06": -0.015, "DD-PBE0": -0.015, "r²SCAN": -0.014, "PBEsol": -0.011}, "spin_in_its_sphere_in_HSE06": {"s": -0.001, "p": -0.001, "d": -0.016}, "isotropic_a_MHz": {"HSE06": -26.6, "DD-PBE0": -25.8, "r²SCAN": -25.2, "PBEsol": -20.8}, "axial_b_MHz": {"HSE06": -0.59, "DD-PBE0": -0.58, "r²SCAN": -0.59, "PBEsol": -0.5}, "principal_values_in_HSE06_MHz": [-27.8, -26.3, -25.8], "axis_of_b_in_HSE06": "0.73 0.46 -0.51"}, {"nucleus": "¹⁷⁷Hf", "count": 1, "place_Å": "1.72 -2.12 0.20", "from_the_nearest_atom_with_the_most_spin_Å": 2.18, "neighbours": "8 O at 2.05 to 2.32 Å", "spin_on_each_atom": {"HSE06": -0.013, "DD-PBE0": -0.012, "r²SCAN": -0.012, "PBEsol": -0.009}, "spin_in_its_sphere_in_HSE06": {"s": -0.001, "p": -0.001, "d": -0.012}, "isotropic_a_MHz": {"HSE06": -21.3, "DD-PBE0": -20.5, "r²SCAN": -19.4, "PBEsol": -16.3}, "axial_b_MHz": {"HSE06": -0.68, "DD-PBE0": -0.66, "r²SCAN": -0.64, "PBEsol": -0.51}, "principal_values_in_HSE06_MHz": [-22.6, -21.0, -20.1], "axis_of_b_in_HSE06": "0.39 -0.41 0.82"}, {"nucleus": "¹⁷O", "count": 1, "place_Å": "0.04 1.98 0.01", "from_the_nearest_atom_with_the_most_spin_Å": 2.52, "neighbours": "2 Hf at 2.04 to 2.14 Å and 1 Zr at 2.06 Å", "spin_on_each_atom": {"HSE06": 0.03, "DD-PBE0": 0.031, "r²SCAN": 0.036, "PBEsol": 0.043}, "spin_in_its_sphere_in_HSE06": {"s": 0.001, "p": 0.027}, "isotropic_a_MHz": {"HSE06": -7.73, "DD-PBE0": -7.51, "r²SCAN": -9.64, "PBEsol": -6.08}, "core's_part_of_a_in_HSE06_MHz": 4.45, "axial_b_MHz": {"HSE06": -5.61, "DD-PBE0": -5.71, "r²SCAN": -6.53, "PBEsol": -7.08}, "principal_values_in_HSE06_MHz": [-18.9, -2.17, -2.08], "axis_of_b_in_HSE06": "-0.54 0.81 0.22", "quadrupole_coupling_eQVzz/h_MHz": {"HSE06": 1.02, "DD-PBE0": 0.98, "r²SCAN": 0.8, "PBEsol": 0.67}, "η_in_HSE06": 0.7}, {"nucleus": "¹⁷⁷Hf", "count": 1, "place_Å": "-0.71 -2.68 -1.96", "from_the_nearest_atom_with_the_most_spin_Å": 3.18, "neighbours": "7 O at 2.05 to 2.24 Å", "spin_on_each_atom": {"HSE06": -0.006, "DD-PBE0": -0.006, "r²SCAN": -0.005, "PBEsol": -0.003}, "spin_in_its_sphere_in_HSE06": {"d": -0.006}, "isotropic_a_MHz": {"HSE06": -10.8, "DD-PBE0": -10.5, "r²SCAN": -11.2, "PBEsol": -9.63}, "axial_b_MHz": {"HSE06": -0.39, "DD-PBE0": -0.38, "r²SCAN": -0.38, "PBEsol": -0.32}, "principal_values_in_HSE06_MHz": [-11.5, -10.5, -10.3], "axis_of_b_in_HSE06": "0.78 0.63 -0.04"}, {"nucleus": "¹⁷O", "count": 1, "place_Å": "0.44 -4.24 -2.63", "from_the_nearest_atom_with_the_most_spin_Å": 4.44, "neighbours": "3 Hf at 2.05 to 2.10 Å", "spin_on_each_atom": {"HSE06": 0.017, "DD-PBE0": 0.017, "r²SCAN": 0.021, "PBEsol": 0.027}, "spin_in_its_sphere_in_HSE06": {"s": 0.001, "p": 0.014}, "isotropic_a_MHz": {"HSE06": -5.04, "DD-PBE0": -5.01, "r²SCAN": -6.55, "PBEsol": -4.81}, "core's_part_of_a_in_HSE06_MHz": 2.36, "axial_b_MHz": {"HSE06": -3.01, "DD-PBE0": -3.11, "r²SCAN": -3.77, "PBEsol": -4.38}, "principal_values_in_HSE06_MHz": [-11.1, -2.1, -1.95], "axis_of_b_in_HSE06": "0.47 0.88 0.04", "quadrupole_coupling_eQVzz/h_MHz": {"HSE06": -0.85, "DD-PBE0": -0.81, "r²SCAN": -0.68, "PBEsol": -0.6}, "η_in_HSE06": 0.83}], "agreement_between_methods": {"about": "Each is against HSE06. The overlap is 1 − Σ|s − s′|/Σ(|s| + |s′|) over all atoms, and is 1 where their spins are the same. The counts and the mean are over the shells above that have a principal value of 5 MHz or more in HSE06, and the mean is of the changes' sizes, in the principal value whose axis lies nearest to that of HSE06's largest. DD-PBE0 has nearly HSE06's share of exact exchange in this host, so their agreement is little test.", "DD-PBE0": {"overlap_of_the_atoms'_spins": 0.99, "shells_with_the_same_sign_of_a": "7 of 7", "same_strongest_shell": true, "mean_change_in_the_largest_principal_value_percent": 2}, "r²SCAN": {"overlap_of_the_atoms'_spins": 0.97, "shells_with_the_same_sign_of_a": "7 of 7", "same_strongest_shell": true, "mean_change_in_the_largest_principal_value_percent": 12}, "PBEsol": {"overlap_of_the_atoms'_spins": 0.93, "shells_with_the_same_sign_of_a": "7 of 7", "same_strongest_shell": true, "mean_change_in_the_largest_principal_value_percent": 17}}, "host_crystal": {"space_group": "P2_1/c", "primitive_cell_Å": ["5.1136 0.0000 -0.0068", "0.0000 5.1816 0.0000", "-0.8647 0.0000 5.2237"], "supercell_matrix": [[-1, 2, -1], [1, 2, 1], [2, -1, -1]], "nearest_image_Å": 12.4}, "run_times": ["a rough start in PBEsol or PBEsol+U, an HSE06 relaxation, and the couplings in HSE06 and then in the three other methods, in VASP (145 atoms): 13,595 s on 16 vCPUs (AMD EPYC)."]}